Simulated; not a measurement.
{"series": "Crystals of M(C5Me5)(C6H13N2)(Me)2 (C5Me5 is Cc1c(C)c(C)[c-](C)c1C; C6H13N2 is CCN=C(C)[N-]CC; Me is [CH3-])", "what_changes": "the metal M, or the crystal's form", "about": "These values are gathered from the members' own records, and the series may have further members that aren't given here. A pair of members is compared in the methods that have both. The methods disagree on it if two put it in opposite orders, each by more than any stated margin, and it's otherwise too close to tell if one is within that margin. Signs are counted likewise. A percentage is null where the mean size is within the margin. Agreement between methods doesn't show that they're right.", "quantities": [{"quantity": "the static energy of sublimation, in kJ/mol", "methods_and_checks": ["Plane-wave PAW DFT in VASP 6.6.1, at 520 eV, without spin–orbit coupling. rev-vdW-DF2 relaxed the crystal, with its cell and in its starting symmetry unless a mode at Γ proved clearly unstable, and the free molecule. r²SCAN-D4, r²SCAN+rVV10 and, in all but the dearest crystals, PBE0-D4 are single points on those structures. The compound is taken to stay this crystal and to evaporate whole: melting, other crystal forms, the loss of a ligand and decomposition weren't calculated, so a value doesn't show that it can be sublimed. In a check against measurements, rev-vdW-DF2 met our marks for enthalpies and temperatures, but missed our mark for changes between like compounds. They're mostly halides, carbonyls, cyclopentadienyls and β-diketonates, with no amide or alkoxide. Some vibrations, single points and gases' shapes were redone after its first scores. On 69 measured crystals the enthalpy's mean error was 13% in rev-vdW-DF2, 13% in r²SCAN-D4, 19% in r²SCAN+rVV10 and 11% in PBE0-D4, with biases of +8%, +3%, +17% and +3%. Part of that is the measurements', as two of one compound differ by 13% on average, in the 39 that have several. In rev-vdW-DF2 the change between 92 like pairs was off by 14 kJ/mol (81% of its mean size), with the right sign in 40 of the 53 changes of 10 kJ/mol or more. On 29, the kelvins at which a measured pressure is reached were off by 8%, 12%, 8% and 12%, in that order of methods, and the pressures by a mean 1.0, 1.6, 1.0 and 1.7 powers of ten. For the 16 metal-organics, hypothetical packings included, log10 of the calculated pressure over the measured one averaged +1.2, +1.9, +0.1 and +2.4, and 9 M(acac)3's entropies of sublimation were 12 to 20% too high, which r²SCAN+rVV10's high enthalpies offset. Hypothetical packings were off by 24% in 25 enthalpies and 15% in 6 temperatures, in rev-vdW-DF2. The worst temperature, ZrBr4's, was off by -44%."], "members": [{"member": "Ti(C5Me5)(C6H13N2)(Me)2 in P2_12_12_1, hypothetical, packed as its analogue in COD 4107301", "rev-vdW-DF2": 118.3, "r²SCAN-D4": 102.5, "r²SCAN+rVV10": 121.1, "PBE0-D4": 95.9}, {"member": "Hf(C5Me5)(C6H13N2)(Me)2 in P2_12_12_1, COD 4107301", "rev-vdW-DF2": 122.2, "r²SCAN-D4": 106.0, "r²SCAN+rVV10": 126.1, "PBE0-D4": 99.8}], "agreement": {"margin": 2.0, "all methods": {"on_each_member's_sign": {"agree": 2, "disagree": 0}, "on_each_pair's_order": {"agree": 1, "disagree": 0}}, "r²SCAN-D4 against rev-vdW-DF2": {"on_each_member's_sign": {"agree": 2, "disagree": 0}, "on_each_pair's_order": {"agree": 1, "disagree": 0}, "mean_difference": -16.0, "mean_absolute_difference_as_percent_of_the_mean_size": 13.3, "mean_absolute_difference_in_changes_between_members_as_percent_of_their_mean_size": 10.3}, "r²SCAN+rVV10 against rev-vdW-DF2": {"on_each_member's_sign": {"agree": 2, "disagree": 0}, "on_each_pair's_order": {"agree": 1, "disagree": 0}, "mean_difference": 3.35, "mean_absolute_difference_as_percent_of_the_mean_size": 2.8, "mean_absolute_difference_in_changes_between_members_as_percent_of_their_mean_size": 28.2}, "PBE0-D4 against rev-vdW-DF2": {"on_each_member's_sign": {"agree": 2, "disagree": 0}, "on_each_pair's_order": {"agree": 1, "disagree": 0}, "mean_difference": -22.4, "mean_absolute_difference_as_percent_of_the_mean_size": 18.6, "mean_absolute_difference_in_changes_between_members_as_percent_of_their_mean_size": 0.0}}}]}